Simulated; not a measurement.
{"formula": "Y5Ge1.5Ga1.5", "space_group": "P6_3/mcm", "property": "random alloy", "of": {"alloy": "Y5(Ge1-xGax)3", "x": 0.5}, "method": {"name": "r²SCAN on a special quasirandom cell of 64 atoms, at 0 K and without the entropy of mixing", "program": "The DFT code, and icet 4.0 for the arrangement", "known_error": "We have no test on such alloys, and in our tests on eight alloys of two metals, the mixing energy missed the measured or fitted one by 17 meV per atom on average, and by 48 in Cu–Au."}, "structure": {"cell": {"a": 8.514, "c": 6.585}, "sites": [["Y", "4d", "1/3", "2/3", 0], ["Y", "6g", 0.2436, 0, 0.25], [{"Ge": 0.5, "Ga": 0.5}, "6g", 0.6022, 0, 0.25]], "relaxed_in": "r²SCAN", "starting_structure": "one between the relaxed Y5Ge3 and Y5Ga3, both begun in the structure of Y5Ge3, which is a calculated one from the Materials Project"}, "values": {"mixing_energy_meV_per_atom": -12.7, "interaction_parameter_eV_per_shared_site": -0.136, "formation_energy_eV_per_atom": -0.768, "net_spin_moment_μB_per_atom": 0.01, "density_g_per_cm3": 5.29, "volume_Å3_per_atom": 25.83, "volume_above_vegards_law_percent": 0.0}, "ground_state": {"method": "r²SCAN", "program": "dft", "energy_above_hull_meV_per_atom": 4}, "notes_on_the_results": {"notes": ["By a learned potential, Y5Ga3 would distort in this structure and gain 19 meV per atom. Its energy and volume leave that out, while the alloy's cell was free to distort, so the mixing energy may be too low, and the departure from Vegard's law may be the distortion's.", "Among measured and predicted phases the hull is of Y5GaGe2 (C2/m), Y3Ga2 (I4/mcm) and Y, and lies 17 meV per atom below the end members in this structure, from which the mixing energy is taken.", "The mixing energy takes the end members on the cell's own k-points, and would be −12.7 meV per atom with them on their usual meshes. In our tests on small cells of metals, the k-points left errors of up to 4 meV per atom in the mixing energy.", "The cell's spins were started in the ferromagnetic order that was found for Y5Ga3. No other start was tried, so a lower state may exist, and a real alloy's spins may be disordered. The mixing energy is taken from each end member's own lowest state, which for Y5Ge3 has no moments.", "The structure is the supercell's average, in Y5Ge3's symmetry, and the atoms lie up to 0.18 Å from its sites. A learned potential took the relaxation's first steps, and DFT finished it.", "The formation energy is relative to hcp Y (ferromagnetic in r²SCAN, unlike the real metal; the moments lower that metal by about 40 meV per Y atom), diamond Ge and α-Ga."]}, "run_times": {"this_property": ["r²SCAN single point, 11 runs: from 9 s (16 atoms, 150 k-points, light settings) to 6.8 min (32 atoms, 75 k-points, spin-polarised, light settings) on 4 vCPUs, summing to 13 min.", "r²SCAN relaxation (16 atoms, 150 k-points, 4 steps): 14 s on 4 vCPUs (AMD EPYC 9R45).", "r²SCAN single point with band energies (16 atoms, 150 k-points, bands at 68 k-points): 26 s on 4 vCPUs (Intel Xeon 6975P-C).", "The learned potential PET-MAD, first guess at the structure, which DFT may not use (16 atoms): 7 s on 4 vCPUs (AMD EPYC).", "r²SCAN single point, 5 runs (16 atoms): from 19 s (96 k-points, light settings) to 68 s (96 k-points, spin-polarised, light settings) on 4 vCPUs (Intel Xeon), summing to 4.0 min.", "r²SCAN single point, 9 runs: from 23 s (16 atoms, 96 k-points, spin-polarised, light settings) to 27 min (64 atoms, 72 k-points, spin-polarised) on 16 vCPUs, summing to 39 min.", "r²SCAN relaxation, 3 runs: from 22 s (16 atoms, 288 k-points, 5 steps) to 28 min (64 atoms, 32 k-points, spin-polarised, 6 steps) on 16 vCPUs (Intel Xeon), summing to 29 min.", "r²SCAN single point with band energies (16 atoms, 288 k-points, bands at 68 k-points, spin-polarised): 74 s on 16 vCPUs (Intel Xeon).", "The learned potential PET-OMat, relaxations of the shaken end members, with the choice of their supercell (64 atoms): 41 s on 4 vCPUs (AMD EPYC).", "icet and the learned potential PET-OMat, search for a special quasirandom structure, and its relaxation to start DFT from (64 atoms): 37 s on 4 vCPUs (Intel Xeon).", "Together these used 20 vCPU-hours.", "Its runs, timed or not, include those on its pure end members."]}}